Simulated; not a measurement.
{"formula": "Fr5RbF6", "space_group": "C2/m", "property": "band gap", "method": {"name": "HSE06, without phonons or spin–orbit coupling, but for the values that name the coupling", "program": "dft"}, "notes": ["The change that spin–orbit coupling makes to the gap is from HSE06 made self-consistent with it.", "Coordinates of k are in the reciprocal axes of the conventional cell.", "The remaining notes are on the crystal's structure and ground state.", "Nearly all the compounds of Fr from which the hull is built are copies of like elements' compounds, so a missing competing phase is likelier than usual."], "values": {"band_gap_eV": 6.33, "gap_type": "indirect", "valence_top_at": "zone-boundary point k = (0, 1, 0)", "conduction_bottom_at": "Γ", "least_direct_gap_eV": 6.38, "least_direct_gap_at": "Γ", "band_gap_with_spin_orbit_eV": 6.12, "least_direct_gap_with_spin_orbit_eV": 6.24}, "structure": {"cell": {"a": 7.453, "b": 12.902, "c": 7.447, "beta": 109.54}, "sites": [["Fr", "2a", 0, 0, 0], ["Fr", "4g", 0, 0.3331, 0], ["Fr", "4h", 0, 0.1666, 0.5], ["Rb", "2d", 0, 0.5, 0.5], ["F", "4i", 0.2648, 0, 0.7432], ["F", "8j", 0.2383, 0.3419, 0.7406]], "relaxed_in": "r²SCAN", "starting_structure": "a guess, made by putting other elements into another crystal's structure, with its cell estimated from like compounds, by learned potentials and a fit to DFT's volumes"}, "ground_state": {"method": "r²SCAN", "program": "dft", "energy_above_hull_meV_per_atom": 7, "band_gap_eV": 5.27, "band_gap_with_spin_orbit_eV": 5.13, "magnetic_order": "none"}, "notes_on_the_results": {"on_the_method": {"known_error": "In our tests on 19 halides to which it gave over 6 eV, HSE06 was 2 eV narrower than the measured gap on average."}}, "run_times": {"this_property": ["HSE06 single point with band energies (12 atoms, 3×3×3 k-mesh, bands at 5 k-points): 12 s on 32 vCPUs (Intel Xeon).", "HSE06 single point with band energies (12 atoms, 18 k-points, bands at 1 k-point): 15 s on 16 vCPUs (Intel Xeon).", "HSE06+SOC single point with band energies (12 atoms, 18 k-points, bands at 1 k-point): 19 min on 16 vCPUs (Intel Xeon).", "Together these used 5.2 vCPU-hours."]}}